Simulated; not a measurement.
{"molecule": "W(C6H6)", "what": "The cross section and rate for the ionisation of (benzene)tungsten by electrons, with its polarisability, in the gas", "formula": "C6H6W", "ligands": {"C6H6": "benzene"}, "about": "Each species is calculated as one molecule in vacuum, in its lowest form found. Molecules are chosen to fill series, and some have never been made.", "series": ["The ions of M(C6H6), in the gas", "The ions of WL (L neutral), in the gas", "The ions of W(C6H6)(CO)ₙ, in the gas"], "method": {"structure": "The lowest form found of the neutral, a triplet, from starts that the learned potential OrbMol-v2 proposed. It was relaxed in ωB97X-D3(BJ), in PySCF.", "cross_section": "The binary-encounter-Bethe (BEB) model of Kim and Rudd (Phys. Rev. A 50, 3954), a formula with no fitted constant, on the binding and kinetic energies of Hartree–Fock orbitals from PySCF 2.15.1. Those are in def2-TZVP. The level with the largest share (99%) of the orbital that ωB97X-D3(BJ)'s ion lacks is moved to ωB97M-V's vertical ionisation energy, as is any that lies above that, and the others keep Hartree–Fock's energies, which are often too deep. The rates depend strongly on those levels, so they're rougher than the peak. It's the total over all the ions that a collision gives, but leaves out excitation followed by autoionisation. Orbitals of like energies are listed together. Atoms beyond Ne have that basis uncontracted, and SBKJC core potentials, after Huo and Kim (Chem. Phys. Lett. 319, 576). Ionisation from those cores is left out.", "on_G₀W₀'s_levels": "The same sum, on ωB97X-D3(BJ)'s orbitals in that basis, with their binding energies from PySCF's G₀W₀ (density-fitted, by analytic continuation), and with no level moved. Each estimates a band of the photoelectron spectrum, without spin–orbit coupling, though beyond about 20 eV a real band often breaks up into satellites. Levels that DFT puts deeper than 40 eV only keep DFT's energies, and are marked so. A level's make-up is Löwdin's, in the free atoms' orbitals. Each spin has levels of its own, which only roughly stand for the ion's multiplets.", "dipole_and_polarisability": "ωB97M-V without its VV10 term, in PySCF, with all electrons in x2c-TZVPPall and diffuse functions. The polarisability is the electronic part alone, from the dipole in small static fields."}, "checks_against_measurements": ["On 1 measured peak cross section of a transition metal's compound, BEB on Hartree–Fock's levels is off by 0.30 Å² (2.0%), but that is too few to judge. BEB on G₀W₀'s levels is off by 9.7%.", "The rates, and the cross sections away from the peak, aren't checked.", "On 23 measured first photoelectron bands of transition metals' compounds (mostly closed shells), G₀W₀ is off by a mean of 0.25 eV (2.6%) and at most 0.7 eV, which passes the limit of 5% that was set beforehand. Their deeper levels aren't checked.", "On 16 measured polarisabilities (of hydrides, halides, three metallocenes and OsO4), ωB97M-V is off by a mean of 0.31 Å³ (3.6%), which passes the limit of 6% that was set beforehand, as do its trends. It had no case like this one, so this counts as unchecked."], "doubts": ["Some of these results are doubtful; see the notes after them."], "vertical_ionisation_energy_eV": {"ωB97M-V": 5.81, "PBE0-D3(BJ)": 5.95, "r²SCAN-D4": 6.03, "B2GP-PLYP-D3(BJ)": 5.93, "CCSD(T)": 6.02}, "Hartree–Fock_orbitals_[binding_eV,kinetic_eV,electrons]": [[6.2, 13.0, 1, "moved to the ionisation energy"], [6.8, 35.0, 2], [8.5, 39.7, 2], [9.9, 44.6, 1], [11.2, 31.2, 2], [11.8, 31.1, 2], [13.8, 36.3, 4], [14.6, 25.1, 1], [14.9, 26.6, 1], [16.7, 30.6, 4], [16.8, 38.4, 2], [17.9, 34.3, 2], [19.7, 25.5, 2], [22.9, 38.1, 4], [28.2, 41.4, 4], [31.6, 39.4, 2], [51.7, 49.6, 3], [54.0, 49.1, 2], [55.2, 48.8, 1], [92.2, 36.6, 1], [94.1, 36.3, 1], [306.2, 435.9, 12]], "BEB_cross_section_Å²": {"8 eV": 1.27, "10 eV": 2.8, "12 eV": 4.34, "15 eV": 6.68, "20 eV": 10.4, "30 eV": 15.5, "50 eV": 19.3, "70 eV": 19.7, "100 eV": 18.7, "200 eV": 14.5, "500 eV": 8.41, "1000 eV": 5.07}, "its_peak": {"eV": 66, "Å²": 19.7}, "BEB_rate_coefficient_for_Maxwellian_electrons_m³_per_s": {"kT = 2 eV": {"value": 3.2e-15, "with_the_methods'_highest_and_lowest_ionisation_energies": [3e-15, 3.2e-15]}, "kT = 3 eV": {"value": 1.3e-14, "with_the_methods'_highest_and_lowest_ionisation_energies": [1.3e-14, 1.3e-14]}, "kT = 5 eV": {"value": 5.1e-14, "with_the_methods'_highest_and_lowest_ionisation_energies": [4.9e-14, 5.1e-14]}, "kT = 10 eV": {"value": 1.8e-13, "with_the_methods'_highest_and_lowest_ionisation_energies": [1.8e-13, 1.8e-13]}}, "on_G₀W₀'s_levels": {"G₀W₀_levels_[binding_eV,kinetic_eV,electrons,make-up]": [[6.1, 14.0, 1, "81% W 6s"], [6.9, 37.6, 2, "60% W 5d, 39% C 2p"], [7.5, 38.7, 2, "67% W 5d, 32% C 2p"], [7.6, 43.4, 1, "91% W 5d"], [10.9, 32.8, 4, "84% C 2p"], [12.7, 37.0, 4, "68% C 2p, 29% H 1s"], [13.4, 26.7, 2, "88% C 2p"], [15.1, 38.9, 2, "95% C 2p"], [15.3, 31.2, 4, "68% C 2p, 25% H 1s"], [16.3, 35.3, 2, "41% H 1s, 35% C 2p"], [17.9, 25.8, 2, "57% C 2p, 26% H 1s"], [20.0, 38.9, 4, "48% C 2p, 32% C 2s"], [24.1, 42.4, 4, "57% C 2s, 25% C 2p"], [26.8, 39.8, 2, "66% C 2s"], [47.8, 49.7, 5, "98% W 5p", "DFT's"], [49.4, 49.1, 1, "97% W 5p", "DFT's"], [83.8, 37.1, 2, "96% W 5s", "DFT's"], [280.2, 435.5, 12, "99% C 1s", "DFT's"]], "BEB_cross_section_Å²": {"8 eV": 1.13, "10 eV": 2.98, "12 eV": 4.73, "15 eV": 7.5, "20 eV": 11.9, "30 eV": 17.8, "50 eV": 21.8, "70 eV": 22.1, "100 eV": 21.0, "200 eV": 16.1, "500 eV": 9.29, "1000 eV": 5.59}, "its_peak": {"eV": 64, "Å²": 22.2}, "BEB_rate_coefficient_for_Maxwellian_electrons_m³_per_s": {"kT = 2 eV": 3.2e-15, "kT = 3 eV": 1.4e-14, "kT = 5 eV": 5.6e-14, "kT = 10 eV": 2.1e-13}, "agreement": "Its first level, at 6.10 eV, is 5% above ωB97M-V's vertical ionisation energy without its spin–orbit shift. Its peak is 13% above that on Hartree–Fock's levels, and its rate at kT = 3 eV is 6% above theirs."}, "in_ωB97M-V": {"dipole_moment_D": 1.14, "mean_polarisability_Å³": 21.4}, "atoms_in_ωB97X-D3(BJ)_Å": "W 0.000 0.000 0.000; C -1.501 1.523 0.442; C -1.733 1.002 -0.873; C -1.857 -0.412 -1.071; C -1.750 -1.305 0.045; C -1.519 -0.784 1.359; C -1.394 0.630 1.558; H -1.318 2.590 0.580; H -1.726 1.673 -1.733; H -1.945 -0.813 -2.082; H -1.757 -2.383 -0.119; H -1.349 -1.467 2.193; H -1.130 1.020 2.542", "notes_on_the_results": {"doubts": ["The singlet of W(C6H6) lies too close to its triplet to be sure of its spin."]}, "run_times": ["ωB97X-D3(BJ) relaxations of a neutral species, with its vibrations, and its single points in four functionals and with spin–orbit coupling, and its ions at that structure, its Hartree–Fock orbitals and its dipole in small fields, in PySCF (13 atoms): 940 s on 8 vCPUs (AMD EPYC).", "ωB97X-D3(BJ) single points of a neutral and its cation, with the neutral's Hartree–Fock orbitals and G0W0 levels, in PySCF (13 atoms): 100 s on 8 vCPUs (AMD EPYC)."]}